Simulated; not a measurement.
{"formula": "Zr3O3N2", "space_group": "Cmcm", "property": "orbital make-up of the electronic states", "method": {"name": "r²SCAN, with Löwdin's projections of the states", "program": "our DFT code", "known_error": "In our tests on 61 crystals, our DFT code and VASP agreed within 0.05 eV on a centre and 1 point on a share nine times in ten, but another choice of orbitals often changes a share by 10 to 60% of itself, and typically moves a centre by 0.1 eV, or by 0.3 for an early metal's d and 0.7 for a metal's p."}, "notes": ["Our DFT code projects the states on free atoms' orbitals, made orthogonal by Löwdin's method, and our own script averages over energy, so counts and shares are approximate.", "A shell's centre is the mean energy of the middle 80% of its filled states, over all its element's atoms, and its marks are the means around their 10% and 90% points. Its count includes its share of the bonds, so a formally empty shell has one too.", "What a shell has below the lowest energy that is counted, as in the 2s bands of N, O and F, is left out, so its count can be short.", "Energies are from the valence-band top, and states are counted down to −12 eV. A shell may have gaps between its marks, so its centre is a mean and needn't be a level. Weight in a distant band can pull a mark far out, and the centre too.", "The shares of the highest filled and the lowest empty state are means over any states that are degenerate with them. Those within 0.3 eV can differ, since a flatter band nearby can outweigh that state.", "The rest of the states lies in shells that aren't named, such as most elements' outer s, or in no orbital, as between the atoms. Most metals' empty p shells aren't projected on, so their neighbours' counts and shares take in part of that weight.", "The remaining notes are on the crystal's structure and ground state.", "The gap in r²SCAN is typically 20 to 30% too narrow, by our tests."], "structure": {"cell": {"a": 4.048, "b": 10.643, "c": 10.646}, "sites": [["Zr", "4c", 0, 0.1909, 0.25], ["Zr", "8f", 0, 0.1434, 0.5577], ["O", "4c", 0, 0.753, 0.25], ["O", "8f", 0, 0.0436, 0.1156], ["N", "8f", 0, 0.2987, 0.0789]], "relaxed_in": "r²SCAN", "starting_structure": "a calculated one from the Materials Project"}, "values": {"filled_shells": {"Zr 4d": {"electrons_per_atom": 1.9, "centre_eV": -3.22, "lower_mark_eV": -4.6, "upper_mark_eV": -1.2}, "O 2p": {"electrons_per_atom": 4.9, "centre_eV": -3.25, "lower_mark_eV": -4.6, "upper_mark_eV": -1.4}, "N 2p": {"electrons_per_atom": 4.2, "centre_eV": -1.65, "lower_mark_eV": -3.7, "upper_mark_eV": -0.3}}, "shares_within_0.3_eV_of_the_valence_band_top_percent": {"N 2p": 73, "O 2p": 14, "Zr 4d": 8, "the rest": 4}, "shares_within_0.3_eV_of_the_conduction_band_bottom_percent": {"Zr 4d": 93, "N 2p": 3, "O 2p": 3, "the rest": 1}, "shares_of_the_highest_filled_state_percent": {"N 2p": 80, "O 2p": 10, "Zr 4d": 6, "the rest": 4}, "shares_of_the_lowest_empty_state_percent": {"Zr 4d": 99, "the rest": 1}}, "ground_state": {"method": "r²SCAN", "program": "our DFT code", "energy_above_hull_meV_per_atom": 7, "magnetic_order": "none"}, "run_times": {"this_property": ["Our DFT code, r²SCAN single point with density of states (16 atoms, 147 k-points, 1,350-point k-mesh for the density of states): 21 s on 16 vCPUs (AMD EPYC)."]}}